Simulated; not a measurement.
{"formula": "Mn2O3", "space_group": "Pbca", "property": "a structure, formation energy and energy above competing phases from up to four learned potentials", "method": {"name": "a look by learned potentials, starting from the crystal as relaxed in r²SCAN+U (U = 1.7 eV on Mn)", "program": "UPET 0.3.1; MACE 0.3.16; ASE 3.30", "run_in": "the learned potential PET-OMATPES", "as_run": ["Learned potentials relaxed the crystal again, with its symmetry kept, so the structure and all values here come from their relaxations and not from DFT's. They give no moments and no gap. This is PET-OMATPES's structure."], "in_general": "Up to four learned potentials, and not DFT, relax the crystal, its elements and its likeliest competing phases: PET-MAD 1.6 and PET-OMATPES, which learned r²SCAN, and PET-OMat and MACE-MPA-0, which learned PBE. The first that suits it gives the values. None has dispersion or tells magnetic orders apart. For nine in ten dense, nonmagnetic crystals, volume was within 1% of r²SCAN's, and energy above competing phases within 25 meV per atom. ASE relaxes each structure, and our own scripts compare their energies. A gas is taken as a solid, with a fixed correction to r²SCAN's gas in the potentials that learned that functional."}, "notes": ["potential | learned from | space group | volume (Å³ per atom) | formation energy (eV per atom) | height above the lowest mixture (meV per atom) | height above the formula's lowest other listed structure (meV per atom)", "PET-OMATPES learned plain r²SCAN, with no Hubbard U and no fitted references, so its energies aren't on the scale of a ground state in r²SCAN+U.", "Fixed settings of the potentials' relaxations of a crystal and its competing phases, unless a run says otherwise: BFGS moves the atoms and the cell together, in steps of up to 0.15 Å, until the forces are under 0.003 eV/Å or ten energies in a row lie within 0.04 meV per atom. It stops after 300 steps, or fewer in a cell of over 20 atoms, and has then settled only if its energy moved by under 2 meV per atom in the last fifth of those steps."], "caution": "Some of these results are doubtful; see the notes after them.", "values": {"volume_in_a_learned_potential_at_its_own_relaxed_structure_in_Å³_per_atom": 10.41, "formation_energy_in_a_learned_potential_at_its_own_relaxed_structures_in_eV_per_atom": -2.11, "energy_above_competing_phases_in_a_learned_potential_at_its_own_relaxed_structures_in_meV_per_atom": -19}, "structure": {"cell": {"a": 9.476, "b": 9.482, "c": 9.443}, "sites": [["Mn", "4a", 0, 0, 0], ["Mn", "4b", 0, 0, 0.5], ["Mn", "8c", 0.0091, 0.2472, 0.2157], ["Mn", "8c", 0.2133, 0.0012, 0.7546], ["Mn", "8c", 0.243, 0.7145, 0.0075], ["O", "8c", 0.0781, 0.6261, 0.1491], ["O", "8c", 0.0859, 0.1281, 0.8592], ["O", "8c", 0.1207, 0.646, 0.4204], ["O", "8c", 0.1373, 0.1482, 0.5911], ["O", "8c", 0.1424, 0.5823, 0.8782], ["O", "8c", 0.1533, 0.0866, 0.1367]], "relaxed_in": "r²SCAN+U (U = 1.7 eV on Mn)", "starting_structure": "a measured one from the Crystallography Open Database"}, "notes_on_the_results": {"notes": ["Learned potentials relaxed the crystal again, with its symmetry kept, so the structure and all values here come from their relaxations and not from DFT's. They give no moments and no gap. This is PET-OMATPES's structure.", "Relaxed Mn₂O₃: space group Pa-3, 80 atoms in the primitive cell, 10.41 Å³ per atom, 5.04 g/cm³", "{\"group\": \"Pa-3\", \"cell\": {\"a\": 9.408}, \"sites\": [[\"Mn\", \"4a\", 0, 0, 0], [\"Mn\", \"4b\", 0.5, 0.5, 0.5], [\"Mn\", \"24d\", 0.0001, 0.2499, 0.2845], [\"O\", \"24d\", 0.0779, 0.6245, 0.3586], [\"O\", \"24d\", 0.0854, 0.1296, 0.647]]}", "The crystal began in space group Pbca with 80 atoms in the primitive cell, and ended within 0.03 Å of this higher symmetry.", "Neighbours: Mn1 has 6 O at 1.92 Å [MnO₆ octahedron, angles 86 to 94°]. Mn2 has 6 O at 2.01 Å [MnO₆ octahedron, angles 84 to 96°]. Mn3 has 6 O at 1.90 to 2.27 Å. O1 has 4 Mn at 1.92 to 2.27 Å. O2 has 4 Mn at 1.90 to 2.23 Å. The shortest Mn–Mn distance is 3.10 Å.", "PET-OMATPES | r²SCAN | Pa-3 | 10.41 | −2.110 | −19 | −44", "PET-OMat | PBE | Pbca | 11.11 | not given | not given | −43", "MACE-MPA-0 | PBE | Pbca | 11.20 | not given | not given | −42", "Each potential's energies are on its own scale. It relaxed the elements too, and the listed phases that were likeliest to compete: 5 compounds of other formulas and one other structure of this formula. In PET-OMATPES the energy above these competing phases is −19 meV per atom, which is the height above the mixture.", "PET-MAD is left out, since it learned from calculations without spin. PET-OMat and MACE-MPA-0 learned the oxides and fluorides of Mn with a Hubbard U and the metal without, so those energies can't be compared. Given the above, the following numbers count as no result, and can be far off. PET-MAD gave a volume of 8.86 Å³ per atom, a formation energy of −1.527 eV per atom, a height of 93 meV per atom above the lowest mixture and a height of 157 meV per atom above the formula's lowest other listed structure. PET-OMat gave a formation energy of −0.923 eV per atom and a height of −24 meV per atom above the lowest mixture. MACE-MPA-0 gave a formation energy of −0.859 eV per atom and a height of −24 meV per atom above the lowest mixture.", "In PET-OMATPES, PET-OMat and MACE-MPA-0, the lowest mixture is 65% Mn₅O₈ (from the Materials Project, space group C2/m) and 35% Mn₃O₄ (space group I4_1/amd), by atoms. In PET-MAD, it is 94% Mn₄O₇ (structure by analogy, space group P-1) and 6% elemental Mn (space group I-43m), by atoms. In each potential, the formula's lowest other listed structure is Mn₂O₃ (from the Materials Project, space group C2/c).", "Relaxing the crystal took 27 steps in PET-OMATPES (from PET-OMat's result), 16 steps in PET-OMat and 17 steps in MACE-MPA-0."]}, "run_times": {"this_calculation": ["The learned potentials MACE-MPA-0, PET-MAD, PET-OMat and PET-OMATPES, relaxation in each, 13 runs: from 27 s (29 atoms) to 2.6 min (80 atoms) on 4 vCPUs, summing to 15 min."]}}